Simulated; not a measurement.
{"material": "amorphous Sc₀.₇Tm₀.₃O₁.₅ on 4H-SiC", "family": "amorphous insulators on GaN and silicon carbide", "design": {"channel": "4H-SiC", "host": "Sc", "guest": "Tm", "share": 0.3, "nitrogen": 0}, "what": "one periodic stack of amorphous Sc₀.₇Tm₀.₃O₁.₅ and 4H-SiC(0001), with two interfaces", "formula": "Sc28Tm12C120H24O72Si120", "method": "Quenched from the melt with the learned potential PET-MAD, and partly relaxed in r²SCAN (our DFT code) with the channel's inner planes held. The barriers use this stack's line-up, HSE06 edges for the channel, and dielectric-dependent PBE0 edges for the vibrating glass. The channel is two mirrored halves, whose backs are capped with hydrogen and face each other across a gap.", "check_against_measurements": {"summary": "Barriers for holes were compared with 18 photoemission values from three groups, mostly of simple oxides on GaN. A change of insulator within one group's values was 0.63 eV off, against 1.03 eV for predicting no change, but among the metal oxides alone it was hardly better than predicting no change. Barriers for electrons failed the same check (1.6 eV off, no better than no change), and oxynitrides, the interface's own dipole and the other properties are unchecked.", "properties": {"barrier for holes": {"bar": "missed, with an error in a change of 0.63 eV, where 0.5 was allowed and predicting no change gives 1.03", "least_change_taken_as_resolved": "0.65 eV"}}, "failed": {"barrier for electrons": "an error in a change of 1.63 eV, against a bar of 0.50 and 1.60 for predicting no change"}}, "known_limit": "Against 12 measured cases on GaN and SiC, ten of this method's conduction edges were within about 0.8 eV, as often high as low. MgO's was about 3 eV too low, and that of an oxide of Al and Ti 1.5 eV too high. So a change in the barrier for electrons between insulators was no better than predicting none. Where our DFT code holds a lanthanide's 4f shell in the core, it uses pslibrary's PAW files with an added f projector. That projector was set by agreement with VASP, so a repeat in VASP isn't wholly independent.", "caveats": ["The learned potential treated Tm as Lu. DFT has Tm with its 4f shell in the core, so the edges leave out any 4f levels.", "By our own rule, a cell is partly crystallised if its cations' strongest Bragg peak is over half a perfect crystal's. Glassy ones have 0.15 to 0.4 of it, and some lie between.", "The hybrid's gaps of these glasses can miss those of real films by about 2 eV either way. Silica's is 9.9 eV against a measured 8.9 (Afanas'ev and Stesmans, 2000), and MgO's barriers on GaN are 2.3 eV for holes and 0.1 for electrons, against a measured 1.2 and 2.8 (Supardan and colleagues, 2019)."], "quench_ps": 13.8, "partly_crystallised": false, "strongest_bragg_peak_of_the_cations": 0.287, "barriers_ev": {"electrons": 0.399, "holes": 2.361}, "r2scan_gap_at_one_k_point_ev": 2.845, "largest_force_left_ev_angstrom": 0.063, "structure_from_learned_potential": {"lattice_angstrom": [[9.228, 5.328, 0.0], [-9.228, 5.328, 0.0], [0.0, 0.0, 46.817]], "sites_fractional": [["Si", 0.9991, 0.5015, 0.5859], ["Si", 0.1667, 0.8404, 0.5851], ["Si", 0.0008, 0.0066, 0.5853], ["Si", 0.167, 0.3388, 0.5859], ["Si", 0.3346, 0.6719, 0.5847], ["Si", 0.3364, 0.1709, 0.5858], ["Si", 0.5011, 0.5034, 0.5843], ["Si", 0.6697, 0.8365, 0.5852], ["Si", 0.4991, 0.0024, 0.5859], ["Si", 0.6689, 0.3392, 0.5862], ["Si", 0.836, 0.6714, 0.5858], ["Si", 0.8314, 0.1667, 0.5861], ["C", 0.1654, 0.6702, 0.5726], ["C", 0.3339, 0.0035, 0.5719], ["C", 0.17, 0.1729, 0.5726], ["C", 0.3336, 0.504, 0.5717], ["C", 0.5013, 0.8371, 0.5719], ["C", 0.5019, 0.3363, 0.5718], ["C", 0.6689, 0.669, 0.5719], ["C", 0.8342, 0.0039, 0.5714], ["C", 0.666, 0.1699, 0.5729], ["C", 0.8352, 0.5037, 0.5723], ["C", 0.0006, 0.8381, 0.5718], ["C", 0.9989, 0.3353, 0.5724], ["Si", 0.1661, 0.6671, 0.5318], ["Si", 0.3334, 0.0006, 0.5316], ["Si", 0.1673, 0.1679, 0.532], ["Si", 0.3332, 0.5005, 0.5315], ["Si", 0.5003, 0.8341, 0.5317], ["Si", 0.5003, 0.3335, 0.5316], ["Si", 0.6673, 0.6671, 0.5317], ["Si", 0.8334, 0.0008, 0.5316], ["Si", 0.6665, 0.1671, 0.5321], ["Si", 0.8336, 0.5005, 0.5318], ["Si", 0.9999, 0.834, 0.5316], ["Si", 0.9996, 0.3335, 0.5319], ["C", 0.1667, 0.5, 0.5182], ["C", 0.3333, 0.8333, 0.5182], ["C", 0.1667, 1.0, 0.5182], ["C", 0.3333, 0.3333, 0.5182], ["C", 0.5, 0.6667, 0.5182], ["C", 0.5, 0.1667, 0.5182], ["C", 0.6667, 0.5, 0.5182], ["C", 0.8333, 0.8333, 0.5182], ["C", 0.6667, 1.0, 0.5182], ["C", 0.8333, 0.3333, 0.5182], ["C", 0.0, 0.6667, 0.5182], ["C", 0.0, 0.1667, 0.5182], ["Si", 0.1667, 0.5, 0.4778], ["Si", 0.3333, 0.8333, 0.4778], ["Si", 0.1667, 1.0, 0.4778], ["Si", 0.3333, 0.3333, 0.4778], ["Si", 0.5, 0.6667, 0.4778], ["Si", 0.5, 0.1667, 0.4778], ["Si", 0.6667, 0.5, 0.4778], ["Si", 0.8333, 0.8333, 0.4778], ["Si", 0.6667, 1.0, 0.4778], ["Si", 0.8333, 0.3333, 0.4778], ["Si", 0.0, 0.6667, 0.4778], ["Si", 0.0, 0.1667, 0.4778], ["C", 0.1667, 0.6667, 0.4643], ["C", 0.3333, 0.0, 0.4643], ["C", 0.1667, 0.1667, 0.4643], ["C", 0.3333, 0.5, 0.4643], ["C", 0.5, 0.8333, 0.4643], ["C", 0.5, 0.3333, 0.4643], ["C", 0.6667, 0.6667, 0.4643], ["C", 0.8333, 0.0, 0.4643], ["C", 0.6667, 0.1667, 0.4643], ["C", 0.8333, 0.5, 0.4643], ["C", 0.0, 0.8333, 0.4643], ["C", 0.0, 0.3333, 0.4643], ["Si", 0.1667, 0.6667, 0.424], ["Si", 0.3333, 0.0, 0.424], ["Si", 0.1667, 0.1667, 0.424], ["Si", 0.3333, 0.5, 0.424], ["Si", 0.5, 0.8333, 0.424], ["Si", 0.5, 0.3333, 0.424], ["Si", 0.6667, 0.6667, 0.424], ["Si", 0.8333, 0.0, 0.424], ["Si", 0.6667, 0.1667, 0.424], ["Si", 0.8333, 0.5, 0.424], ["Si", 0.0, 0.8333, 0.424], ["Si", 0.0, 0.3333, 0.424], ["C", 1.0, 0.5, 0.4107], ["C", 0.1667, 0.8333, 0.4107], ["C", 0.0, 0.0, 0.4107], ["C", 0.1667, 0.3333, 0.4107], ["C", 0.3333, 0.6667, 0.4107], ["C", 0.3333, 0.1667, 0.4107], ["C", 0.5, 0.5, 0.4107], ["C", 0.6667, 0.8333, 0.4107], ["C", 0.5, 1.0, 0.4107], ["C", 0.6667, 0.3333, 0.4107], ["C", 0.8333, 0.6667, 0.4107], ["C", 0.8333, 0.1667, 0.4107], ["Si", 1.0, 0.5, 0.3702], ["Si", 0.1667, 0.8333, 0.3702], ["Si", 0.0, 0.0, 0.3702], ["Si", 0.1667, 0.3333, 0.3702], ["Si", 0.3333, 0.6667, 0.3702], ["Si", 0.3333, 0.1667, 0.3702], ["Si", 0.5, 0.5, 0.3702], ["Si", 0.6667, 0.8333, 0.3702], ["Si", 0.5, 1.0, 0.3702], ["Si", 0.6667, 0.3333, 0.3702], ["Si", 0.8333, 0.6667, 0.3702], ["Si", 0.8333, 0.1667, 0.3702], ["C", 0.1667, 0.6667, 0.3568], ["C", 0.3333, 0.0, 0.3568], ["C", 0.1667, 0.1667, 0.3568], ["C", 0.3333, 0.5, 0.3568], ["C", 0.5, 0.8333, 0.3568], ["C", 0.5, 0.3333, 0.3568], ["C", 0.6667, 0.6667, 0.3568], ["C", 0.8333, 0.0, 0.3568], ["C", 0.6667, 0.1667, 0.3568], ["C", 0.8333, 0.5, 0.3568], ["C", 0.0, 0.8333, 0.3568], ["C", 0.0, 0.3333, 0.3568], ["H", 0.1667, 0.6667, 0.3339], ["H", 0.3333, 0.0, 0.3339], ["H", 0.1667, 0.1667, 0.3339], ["H", 0.3333, 0.5, 0.3339], ["H", 0.5, 0.8333, 0.3339], ["H", 0.5, 0.3333, 0.3339], ["H", 0.6667, 0.6667, 0.3339], ["H", 0.8333, 0.0, 0.3339], ["H", 0.6667, 0.1667, 0.3339], ["H", 0.8333, 0.5, 0.3339], ["H", 0.0, 0.8333, 0.3339], ["H", 0.0, 0.3333, 0.3339], ["Si", 0.9995, 0.4996, 0.0003], ["Si", 0.1685, 0.836, 0.0006], ["Si", 0.995, 0.9958, 0.9994], ["Si", 0.1676, 0.335, 0.9998], ["Si", 0.335, 0.67, 0.9997], ["Si", 0.3313, 0.1669, 0.9994], ["Si", 0.4995, 0.5011, 0.9989], ["Si", 0.6618, 0.8345, 0.9996], ["Si", 0.4998, 0.0029, 0.9995], ["Si", 0.6646, 0.3325, 0.9994], ["Si", 0.8286, 0.6664, 0.9999], ["Si", 0.834, 0.1662, 0.9997], ["C", 0.166, 0.6668, 0.0131], ["C", 0.3332, 0.0018, 0.0136], ["C", 0.1632, 0.1653, 0.0127], ["C", 0.3337, 0.5019, 0.0128], ["C", 0.4978, 0.8356, 0.0136], ["C", 0.4991, 0.3338, 0.0128], ["C", 0.6646, 0.6678, 0.0133], ["C", 0.8315, 0.9997, 0.0133], ["C", 0.6677, 0.1679, 0.0128], ["C", 0.8322, 0.5004, 0.0128], ["C", 0.9985, 0.8317, 0.0129], ["C", 0.0, 0.3339, 0.0133], ["Si", 0.1667, 0.6666, 0.0538], ["Si", 0.3335, 0.0004, 0.0538], ["Si", 0.1659, 0.1663, 0.0534], ["Si", 0.3337, 0.5005, 0.0535], ["Si", 0.4996, 0.8337, 0.0537], ["Si", 0.4999, 0.3334, 0.0534], ["Si", 0.6662, 0.6668, 0.0536], ["Si", 0.833, 0.0, 0.0536], ["Si", 0.6668, 0.1667, 0.0535], ["Si", 0.833, 0.5, 0.0536], ["Si", 0.9996, 0.8331, 0.0537], ["Si", 0.0, 0.3333, 0.0538], ["C", 0.1667, 0.5, 0.0671], ["C", 0.3333, 0.8333, 0.0671], ["C", 0.1667, 1.0, 0.0671], ["C", 0.3333, 0.3333, 0.0671], ["C", 0.5, 0.6667, 0.0671], ["C", 0.5, 0.1667, 0.0671], ["C", 0.6667, 0.5, 0.0671], ["C", 0.8333, 0.8333, 0.0671], ["C", 0.6667, 1.0, 0.0671], ["C", 0.8333, 0.3333, 0.0671], ["C", 0.0, 0.6667, 0.0671], ["C", 0.0, 0.1667, 0.0671], ["Si", 0.1667, 0.5, 0.1076], ["Si", 0.3333, 0.8333, 0.1076], ["Si", 0.1667, 1.0, 0.1076], ["Si", 0.3333, 0.3333, 0.1076], ["Si", 0.5, 0.6667, 0.1076], ["Si", 0.5, 0.1667, 0.1076], ["Si", 0.6667, 0.5, 0.1076], ["Si", 0.8333, 0.8333, 0.1076], ["Si", 0.6667, 1.0, 0.1076], ["Si", 0.8333, 0.3333, 0.1076], ["Si", 0.0, 0.6667, 0.1076], ["Si", 0.0, 0.1667, 0.1076], ["C", 0.1667, 0.6667, 0.121], ["C", 0.3333, 0.0, 0.121], ["C", 0.1667, 0.1667, 0.121], ["C", 0.3333, 0.5, 0.121], ["C", 0.5, 0.8333, 0.121], ["C", 0.5, 0.3333, 0.121], ["C", 0.6667, 0.6667, 0.121], ["C", 0.8333, 0.0, 0.121], ["C", 0.6667, 0.1667, 0.121], ["C", 0.8333, 0.5, 0.121], ["C", 0.0, 0.8333, 0.121], ["C", 0.0, 0.3333, 0.121], ["Si", 0.1667, 0.6667, 0.1614], ["Si", 0.3333, 0.0, 0.1614], ["Si", 0.1667, 0.1667, 0.1614], ["Si", 0.3333, 0.5, 0.1614], ["Si", 0.5, 0.8333, 0.1614], ["Si", 0.5, 0.3333, 0.1614], ["Si", 0.6667, 0.6667, 0.1614], ["Si", 0.8333, 0.0, 0.1614], ["Si", 0.6667, 0.1667, 0.1614], ["Si", 0.8333, 0.5, 0.1614], ["Si", 0.0, 0.8333, 0.1614], ["Si", 0.0, 0.3333, 0.1614], ["C", 1.0, 0.5, 0.1747], ["C", 0.1667, 0.8333, 0.1747], ["C", 0.0, 0.0, 0.1747], ["C", 0.1667, 0.3333, 0.1747], ["C", 0.3333, 0.6667, 0.1747], ["C", 0.3333, 0.1667, 0.1747], ["C", 0.5, 0.5, 0.1747], ["C", 0.6667, 0.8333, 0.1747], ["C", 0.5, 1.0, 0.1747], ["C", 0.6667, 0.3333, 0.1747], ["C", 0.8333, 0.6667, 0.1747], ["C", 0.8333, 0.1667, 0.1747], ["Si", 1.0, 0.5, 0.2151], ["Si", 0.1667, 0.8333, 0.2151], ["Si", 0.0, 0.0, 0.2151], ["Si", 0.1667, 0.3333, 0.2151], ["Si", 0.3333, 0.6667, 0.2151], ["Si", 0.3333, 0.1667, 0.2151], ["Si", 0.5, 0.5, 0.2151], ["Si", 0.6667, 0.8333, 0.2151], ["Si", 0.5, 1.0, 0.2151], ["Si", 0.6667, 0.3333, 0.2151], ["Si", 0.8333, 0.6667, 0.2151], ["Si", 0.8333, 0.1667, 0.2151], ["C", 0.1667, 0.6667, 0.2286], ["C", 0.3333, 0.0, 0.2286], ["C", 0.1667, 0.1667, 0.2286], ["C", 0.3333, 0.5, 0.2286], ["C", 0.5, 0.8333, 0.2286], ["C", 0.5, 0.3333, 0.2286], ["C", 0.6667, 0.6667, 0.2286], ["C", 0.8333, 0.0, 0.2286], ["C", 0.6667, 0.1667, 0.2286], ["C", 0.8333, 0.5, 0.2286], ["C", 0.0, 0.8333, 0.2286], ["C", 0.0, 0.3333, 0.2286], ["H", 0.1667, 0.6667, 0.2514], ["H", 0.3333, 0.0, 0.2514], ["H", 0.1667, 0.1667, 0.2514], ["H", 0.3333, 0.5, 0.2514], ["H", 0.5, 0.8333, 0.2514], ["H", 0.5, 0.3333, 0.2514], ["H", 0.6667, 0.6667, 0.2514], ["H", 0.8333, 0.0, 0.2514], ["H", 0.6667, 0.1667, 0.2514], ["H", 0.8333, 0.5, 0.2514], ["H", 0.0, 0.8333, 0.2514], ["H", 0.0, 0.3333, 0.2514], ["O", 0.8414, 0.2496, 0.7927], ["O", 0.9713, 0.5661, 0.7946], ["Sc", 0.0402, 0.4344, 0.7799], ["Sc", 0.9739, 0.863, 0.6468], ["O", 0.0185, 0.5755, 0.8638], ["Sc", 0.3708, 0.5109, 0.7494], ["O", 0.1674, 0.3399, 0.9647], ["Tm", 0.2142, 0.1918, 0.6915], ["O", 0.9779, 0.2334, 0.7352], ["O", 0.3026, 0.1989, 0.7844], ["O", 0.6466, 0.444, 0.7745], ["Sc", 0.689, 0.7714, 0.7557], ["O", 0.0277, 0.109, 0.7965], ["O", 0.9958, 0.4983, 0.6221], ["O", 0.8147, 0.7478, 0.7884], ["O", 0.8466, 0.1756, 0.9644], ["O", 0.164, 0.3536, 0.621], ["O", 0.872, 0.3695, 0.6762], ["O", 0.416, 0.418, 0.8348], ["Sc", 0.7802, 0.1813, 0.7535], ["O", 0.0556, 0.7418, 0.7392], ["O", 0.9811, 0.786, 0.9003], ["O", 0.7493, 0.5288, 0.8428], ["O", 0.1607, 0.9868, 0.6724], ["O", 0.4935, 0.0046, 0.9647], ["Sc", 0.8332, 0.514, 0.6501], ["O", 0.0875, 0.9032, 0.8464], ["Sc", 0.133, 0.1759, 0.7581], ["Sc", 0.0614, 0.4024, 0.8716], ["Tm", 0.0096, 0.0127, 0.8757], ["O", 0.9778, 0.979, 0.9643], ["O", 0.6778, 0.6296, 0.9074], ["O", 0.8498, 0.6766, 0.6209], ["Sc", 0.0353, 0.4151, 0.7106], ["O", 0.9085, 0.4261, 0.7426], ["O", 0.228, 0.5565, 0.7299], ["O", 0.1186, 0.2311, 0.8549], ["Sc", 0.982, 0.2997, 0.6468], ["Sc", 0.8872, 0.4574, 0.8311], ["O", 0.6103, 0.188, 0.7341], ["O", 0.1943, 0.5321, 0.6737], ["Tm", 0.1669, 0.6837, 0.6481], ["Sc", 0.8354, 0.3275, 0.9399], ["O", 0.3579, 0.8453, 0.6717], ["Sc", 0.345, 0.8537, 0.9408], ["Sc", 0.8103, 0.5939, 0.883], ["O", 0.7899, 0.6983, 0.7278], ["O", 0.9978, 0.3362, 0.915], ["Sc", 0.5057, 0.3475, 0.6467], ["Tm", 0.615, 0.549, 0.8095], ["Sc", 0.2293, 0.3075, 0.8139], ["Tm", 0.7797, 0.8168, 0.9356], ["Tm", 0.4789, 0.2631, 0.7564], ["Tm", 0.9997, 0.6758, 0.9389], ["Sc", 0.963, 0.9091, 0.8136], ["Sc", 0.3461, 0.5157, 0.6447], ["Sc", 0.9122, 0.1737, 0.8266], ["O", 0.8177, 0.4812, 0.9169], ["Sc", 0.6644, 0.2163, 0.6925], ["O", 0.4843, 0.1796, 0.6728], ["Sc", 0.3386, 0.0134, 0.6494], ["O", 0.3521, 0.1717, 0.6209], ["O", 0.6531, 0.8363, 0.9654], ["O", 0.5159, 0.6296, 0.7794], ["O", 0.0314, 0.2172, 0.6811], ["O", 0.3328, 0.3081, 0.7312], ["O", 0.3263, 0.1649, 0.965], ["O", 0.3279, 0.9626, 0.9062], ["O", 0.3337, 0.6782, 0.9644], ["O", 0.9982, 0.4965, 0.9641], ["O", 0.8406, 0.8603, 0.6803], ["Sc", 0.8736, 0.0432, 0.7063], ["O", 0.8297, 0.1657, 0.621], ["O", 0.174, 0.8349, 0.965], ["O", 0.4908, 0.9974, 0.6211], ["O", 0.3296, 0.6721, 0.6198], ["O", 0.5229, 0.6706, 0.7228], ["O", 0.6727, 0.3366, 0.964], ["O", 0.1691, 0.8517, 0.6207], ["O", 0.8709, 0.9973, 0.9091], ["O", 0.1796, 0.6813, 0.9168], ["O", 0.0845, 0.4044, 0.8223], ["O", 0.746, 0.9754, 0.7439], ["Tm", 0.3407, 0.3552, 0.878], ["O", 0.5049, 0.6924, 0.6687], ["Sc", 0.6601, 0.6626, 0.6916], ["Sc", 0.8789, 0.5999, 0.7593], ["O", 0.5042, 0.5028, 0.9642], ["O", 0.6687, 0.4944, 0.6734], ["O", 0.8222, 0.6646, 0.9641], ["O", 0.3616, 0.3737, 0.6688], ["O", 0.6759, 0.3593, 0.6212], ["Sc", 0.6196, 0.4646, 0.9364], ["Sc", 0.3659, 0.6925, 0.699], ["Sc", 0.0049, 0.8243, 0.7094], ["O", 0.9915, 0.6936, 0.6707], ["O", 0.6755, 0.8399, 0.6193], ["O", 0.1828, 0.1596, 0.9062], ["O", 0.7063, 0.0581, 0.6847], ["O", 0.8587, 0.2792, 0.8549], ["O", 0.4814, 0.3244, 0.9073], ["Sc", 0.3397, 0.138, 0.9247], ["O", 0.4915, 0.4954, 0.6192], ["Tm", 0.5885, 0.91, 0.6499], ["O", 0.2034, 0.3841, 0.7751], ["Tm", 0.0195, 0.1581, 0.9373], ["Tm", 0.2071, 0.5083, 0.9339], ["Tm", 0.1602, 0.7984, 0.8773], ["O", 0.8601, 0.9675, 0.8404], ["O", 0.2667, 0.4885, 0.8916], ["O", 0.056, 0.0316, 0.724], ["O", 0.0026, 0.0108, 0.6196]]}, "structure_after_r2scan": {"lattice_angstrom": [[9.228, 5.328, 0.0], [-9.228, 5.328, 0.0], [0.0, 0.0, 46.817]], "sites_fractional": [["Si", 0.9988, 0.4974, 0.5858], ["Si", 0.1665, 0.8368, 0.5851], ["Si", 0.0006, 0.0034, 0.5855], ["Si", 0.1667, 0.335, 0.5857], ["Si", 0.3358, 0.6691, 0.5849], ["Si", 0.3358, 0.1672, 0.5857], ["Si", 0.5012, 0.5, 0.5844], ["Si", 0.6701, 0.8332, 0.5852], ["Si", 0.4993, 0.9994, 0.5857], ["Si", 0.6687, 0.3355, 0.5859], ["Si", 0.8354, 0.6675, 0.5857], ["Si", 0.8309, 0.1632, 0.5859], ["C", 0.1659, 0.6671, 0.573], ["C", 0.3338, 0.0004, 0.572], ["C", 0.1695, 0.1695, 0.5727], ["C", 0.3338, 0.5011, 0.5719], ["C", 0.5019, 0.8346, 0.572], ["C", 0.5015, 0.3332, 0.5719], ["C", 0.6685, 0.6658, 0.572], ["C", 0.8343, 0.0009, 0.5715], ["C", 0.666, 0.1671, 0.5729], ["C", 0.8351, 0.5006, 0.5723], ["C", 0.0003, 0.8351, 0.572], ["C", 0.9988, 0.332, 0.5724], ["Si", 0.1661, 0.6666, 0.5319], ["Si", 0.3334, 0.0, 0.5316], ["Si", 0.1673, 0.1673, 0.532], ["Si", 0.3333, 0.5, 0.5316], ["Si", 0.5004, 0.8336, 0.5317], ["Si", 0.5002, 0.333, 0.5316], ["Si", 0.6672, 0.6665, 0.5317], ["Si", 0.8335, 0.0002, 0.5316], ["Si", 0.6664, 0.1666, 0.532], ["Si", 0.8336, 0.5, 0.5318], ["Si", 0.9998, 0.8335, 0.5317], ["Si", 0.9995, 0.3328, 0.5318], ["C", 0.1667, 0.5, 0.5182], ["C", 0.3333, 0.8333, 0.5182], ["C", 0.1667, 1.0, 0.5182], ["C", 0.3333, 0.3333, 0.5182], ["C", 0.5, 0.6667, 0.5182], ["C", 0.5, 0.1667, 0.5182], ["C", 0.6667, 0.5, 0.5182], ["C", 0.8333, 0.8333, 0.5182], ["C", 0.6667, 1.0, 0.5182], ["C", 0.8333, 0.3333, 0.5182], ["C", 0.0, 0.6667, 0.5182], ["C", 0.0, 0.1667, 0.5182], ["Si", 0.1667, 0.5, 0.4778], ["Si", 0.3333, 0.8333, 0.4778], ["Si", 0.1667, 1.0, 0.4778], ["Si", 0.3333, 0.3333, 0.4778], ["Si", 0.5, 0.6667, 0.4778], ["Si", 0.5, 0.1667, 0.4778], ["Si", 0.6667, 0.5, 0.4778], ["Si", 0.8333, 0.8333, 0.4778], ["Si", 0.6667, 1.0, 0.4778], ["Si", 0.8333, 0.3333, 0.4778], ["Si", 0.0, 0.6667, 0.4778], ["Si", 0.0, 0.1667, 0.4778], ["C", 0.1667, 0.6667, 0.4643], ["C", 0.3333, 0.0, 0.4643], ["C", 0.1667, 0.1667, 0.4643], ["C", 0.3333, 0.5, 0.4643], ["C", 0.5, 0.8333, 0.4643], ["C", 0.5, 0.3333, 0.4643], ["C", 0.6667, 0.6667, 0.4643], ["C", 0.8333, 0.0, 0.4643], ["C", 0.6667, 0.1667, 0.4643], ["C", 0.8333, 0.5, 0.4643], ["C", 0.0, 0.8333, 0.4643], ["C", 0.0, 0.3333, 0.4643], ["Si", 0.1667, 0.6667, 0.424], ["Si", 0.3333, 0.0, 0.424], ["Si", 0.1667, 0.1667, 0.424], ["Si", 0.3333, 0.5, 0.424], ["Si", 0.5, 0.8333, 0.424], ["Si", 0.5, 0.3333, 0.424], ["Si", 0.6667, 0.6667, 0.424], ["Si", 0.8333, 0.0, 0.424], ["Si", 0.6667, 0.1667, 0.424], ["Si", 0.8333, 0.5, 0.424], ["Si", 0.0, 0.8333, 0.424], ["Si", 0.0, 0.3333, 0.424], ["C", 1.0, 0.5, 0.4107], ["C", 0.1667, 0.8333, 0.4107], ["C", 0.0, 0.0, 0.4107], ["C", 0.1667, 0.3333, 0.4107], ["C", 0.3333, 0.6667, 0.4107], ["C", 0.3333, 0.1667, 0.4107], ["C", 0.5, 0.5, 0.4107], ["C", 0.6667, 0.8333, 0.4107], ["C", 0.5, 1.0, 0.4107], ["C", 0.6667, 0.3333, 0.4107], ["C", 0.8333, 0.6667, 0.4107], ["C", 0.8333, 0.1667, 0.4107], ["Si", 1.0, 0.5, 0.3702], ["Si", 0.1667, 0.8333, 0.3702], ["Si", 0.0, 0.0, 0.3702], ["Si", 0.1667, 0.3333, 0.3702], ["Si", 0.3333, 0.6667, 0.3702], ["Si", 0.3333, 0.1667, 0.3702], ["Si", 0.5, 0.5, 0.3702], ["Si", 0.6667, 0.8333, 0.3702], ["Si", 0.5, 1.0, 0.3702], ["Si", 0.6667, 0.3333, 0.3702], ["Si", 0.8333, 0.6667, 0.3702], ["Si", 0.8333, 0.1667, 0.3702], ["C", 0.1667, 0.6667, 0.3568], ["C", 0.3333, 0.0, 0.3568], ["C", 0.1667, 0.1667, 0.3568], ["C", 0.3333, 0.5, 0.3568], ["C", 0.5, 0.8333, 0.3568], ["C", 0.5, 0.3333, 0.3568], ["C", 0.6667, 0.6667, 0.3568], ["C", 0.8333, 0.0, 0.3568], ["C", 0.6667, 0.1667, 0.3568], ["C", 0.8333, 0.5, 0.3568], ["C", 0.0, 0.8333, 0.3568], ["C", 0.0, 0.3333, 0.3568], ["H", 0.1667, 0.6667, 0.3339], ["H", 0.3333, 0.0, 0.3339], ["H", 0.1667, 0.1667, 0.3339], ["H", 0.3333, 0.5, 0.3339], ["H", 0.5, 0.8333, 0.3339], ["H", 0.5, 0.3333, 0.3339], ["H", 0.6667, 0.6667, 0.3339], ["H", 0.8333, 0.0, 0.3339], ["H", 0.6667, 0.1667, 0.3339], ["H", 0.8333, 0.5, 0.3339], ["H", 0.0, 0.8333, 0.3339], ["H", 0.0, 0.3333, 0.3339], ["Si", 0.9996, 0.4972, 0.0005], ["Si", 0.1691, 0.8346, 0.0006], ["Si", 0.9942, 0.9931, 0.9998], ["Si", 0.1672, 0.3326, 0.0001], ["Si", 0.3347, 0.6673, 0.0001], ["Si", 0.3307, 0.1654, 0.9997], ["Si", 0.4998, 0.4995, 0.9989], ["Si", 0.6611, 0.8332, 0.9998], ["Si", 0.4991, 0.0015, 0.9995], ["Si", 0.665, 0.3304, 0.9997], ["Si", 0.8291, 0.6645, 0.0001], ["Si", 0.8341, 0.1641, 0.9999], ["C", 0.1659, 0.6652, 0.0131], ["C", 0.3329, 0.0007, 0.0136], ["C", 0.1626, 0.1633, 0.0128], ["C", 0.3338, 0.4998, 0.0129], ["C", 0.4973, 0.8342, 0.0137], ["C", 0.4993, 0.3323, 0.0128], ["C", 0.6649, 0.6667, 0.0132], ["C", 0.8311, 0.9977, 0.0134], ["C", 0.6675, 0.1659, 0.0128], ["C", 0.8323, 0.4987, 0.0128], ["C", 0.999, 0.8299, 0.0129], ["C", 1.0, 0.3321, 0.0134], ["Si", 0.1665, 0.6663, 0.0537], ["Si", 0.3333, 0.0001, 0.0537], ["Si", 0.1656, 0.1658, 0.0534], ["Si", 0.3337, 0.5, 0.0535], ["Si", 0.4995, 0.8335, 0.0537], ["Si", 0.4999, 0.3331, 0.0533], ["Si", 0.6662, 0.6665, 0.0535], ["Si", 0.8328, 0.9997, 0.0536], ["Si", 0.6666, 0.1662, 0.0535], ["Si", 0.833, 0.4997, 0.0536], ["Si", 0.9998, 0.8327, 0.0536], ["Si", 0.9999, 0.333, 0.0538], ["C", 0.1667, 0.5, 0.0671], ["C", 0.3333, 0.8333, 0.0671], ["C", 0.1667, 1.0, 0.0671], ["C", 0.3333, 0.3333, 0.0671], ["C", 0.5, 0.6667, 0.0671], ["C", 0.5, 0.1667, 0.0671], ["C", 0.6667, 0.5, 0.0671], ["C", 0.8333, 0.8333, 0.0671], ["C", 0.6667, 1.0, 0.0671], ["C", 0.8333, 0.3333, 0.0671], ["C", 0.0, 0.6667, 0.0671], ["C", 0.0, 0.1667, 0.0671], ["Si", 0.1667, 0.5, 0.1076], ["Si", 0.3333, 0.8333, 0.1076], ["Si", 0.1667, 1.0, 0.1076], ["Si", 0.3333, 0.3333, 0.1076], ["Si", 0.5, 0.6667, 0.1076], ["Si", 0.5, 0.1667, 0.1076], ["Si", 0.6667, 0.5, 0.1076], ["Si", 0.8333, 0.8333, 0.1076], ["Si", 0.6667, 1.0, 0.1076], ["Si", 0.8333, 0.3333, 0.1076], ["Si", 0.0, 0.6667, 0.1076], ["Si", 0.0, 0.1667, 0.1076], ["C", 0.1667, 0.6667, 0.121], ["C", 0.3333, 0.0, 0.121], ["C", 0.1667, 0.1667, 0.121], ["C", 0.3333, 0.5, 0.121], ["C", 0.5, 0.8333, 0.121], ["C", 0.5, 0.3333, 0.121], ["C", 0.6667, 0.6667, 0.121], ["C", 0.8333, 0.0, 0.121], ["C", 0.6667, 0.1667, 0.121], ["C", 0.8333, 0.5, 0.121], ["C", 0.0, 0.8333, 0.121], ["C", 0.0, 0.3333, 0.121], ["Si", 0.1667, 0.6667, 0.1614], ["Si", 0.3333, 0.0, 0.1614], ["Si", 0.1667, 0.1667, 0.1614], ["Si", 0.3333, 0.5, 0.1614], ["Si", 0.5, 0.8333, 0.1614], ["Si", 0.5, 0.3333, 0.1614], ["Si", 0.6667, 0.6667, 0.1614], ["Si", 0.8333, 0.0, 0.1614], ["Si", 0.6667, 0.1667, 0.1614], ["Si", 0.8333, 0.5, 0.1614], ["Si", 0.0, 0.8333, 0.1614], ["Si", 0.0, 0.3333, 0.1614], ["C", 1.0, 0.5, 0.1747], ["C", 0.1667, 0.8333, 0.1747], ["C", 0.0, 0.0, 0.1747], ["C", 0.1667, 0.3333, 0.1747], ["C", 0.3333, 0.6667, 0.1747], ["C", 0.3333, 0.1667, 0.1747], ["C", 0.5, 0.5, 0.1747], ["C", 0.6667, 0.8333, 0.1747], ["C", 0.5, 1.0, 0.1747], ["C", 0.6667, 0.3333, 0.1747], ["C", 0.8333, 0.6667, 0.1747], ["C", 0.8333, 0.1667, 0.1747], ["Si", 1.0, 0.5, 0.2151], ["Si", 0.1667, 0.8333, 0.2151], ["Si", 0.0, 0.0, 0.2151], ["Si", 0.1667, 0.3333, 0.2151], ["Si", 0.3333, 0.6667, 0.2151], ["Si", 0.3333, 0.1667, 0.2151], ["Si", 0.5, 0.5, 0.2151], ["Si", 0.6667, 0.8333, 0.2151], ["Si", 0.5, 1.0, 0.2151], ["Si", 0.6667, 0.3333, 0.2151], ["Si", 0.8333, 0.6667, 0.2151], ["Si", 0.8333, 0.1667, 0.2151], ["C", 0.1667, 0.6667, 0.2286], ["C", 0.3333, 0.0, 0.2286], ["C", 0.1667, 0.1667, 0.2286], ["C", 0.3333, 0.5, 0.2286], ["C", 0.5, 0.8333, 0.2286], ["C", 0.5, 0.3333, 0.2286], ["C", 0.6667, 0.6667, 0.2286], ["C", 0.8333, 0.0, 0.2286], ["C", 0.6667, 0.1667, 0.2286], ["C", 0.8333, 0.5, 0.2286], ["C", 0.0, 0.8333, 0.2286], ["C", 0.0, 0.3333, 0.2286], ["H", 0.1667, 0.6667, 0.2514], ["H", 0.3333, 0.0, 0.2514], ["H", 0.1667, 0.1667, 0.2514], ["H", 0.3333, 0.5, 0.2514], ["H", 0.5, 0.8333, 0.2514], ["H", 0.5, 0.3333, 0.2514], ["H", 0.6667, 0.6667, 0.2514], ["H", 0.8333, 0.0, 0.2514], ["H", 0.6667, 0.1667, 0.2514], ["H", 0.8333, 0.5, 0.2514], ["H", 0.0, 0.8333, 0.2514], ["H", 0.0, 0.3333, 0.2514], ["O", 0.8383, 0.2213, 0.792], ["O", 0.9721, 0.5433, 0.7937], ["Sc", 0.0363, 0.4076, 0.7788], ["Sc", 0.9737, 0.8542, 0.646], ["O", 0.0353, 0.5622, 0.8631], ["Sc", 0.3698, 0.4928, 0.7488], ["O", 0.1667, 0.3349, 0.965], ["Tm", 0.2172, 0.1803, 0.691], ["O", 0.9796, 0.217, 0.7361], ["O", 0.3014, 0.1769, 0.7846], ["O", 0.6454, 0.4187, 0.7749], ["Sc", 0.6893, 0.7513, 0.7553], ["O", 0.0295, 0.0895, 0.7968], ["O", 0.9959, 0.4909, 0.6221], ["O", 0.814, 0.7276, 0.7884], ["O", 0.8481, 0.172, 0.9645], ["O", 0.1641, 0.3477, 0.621], ["O", 0.8713, 0.3583, 0.6761], ["O", 0.4172, 0.3981, 0.8345], ["Sc", 0.7774, 0.1592, 0.7527], ["O", 0.0532, 0.7225, 0.7384], ["O", 0.9841, 0.775, 0.8995], ["O", 0.7586, 0.5194, 0.8429], ["O", 0.1593, 0.9752, 0.672], ["O", 0.4907, 0.003, 0.9647], ["Sc", 0.8328, 0.5039, 0.6494], ["O", 0.0897, 0.8873, 0.8462], ["Sc", 0.1316, 0.1571, 0.7579], ["Sc", 0.0642, 0.3849, 0.8718], ["Tm", 0.0112, 0.9949, 0.8762], ["O", 0.9748, 0.9736, 0.9647], ["O", 0.677, 0.6225, 0.9077], ["O", 0.849, 0.669, 0.6209], ["Sc", 0.0346, 0.3965, 0.7097], ["O", 0.904, 0.4033, 0.7419], ["O", 0.2257, 0.5373, 0.7297], ["O", 0.1217, 0.2152, 0.8553], ["Sc", 0.9822, 0.2906, 0.6463], ["Sc", 0.8966, 0.4466, 0.8315], ["O", 0.6079, 0.1671, 0.7334], ["O", 0.1931, 0.5222, 0.6735], ["Tm", 0.1669, 0.6754, 0.6477], ["Sc", 0.8374, 0.3228, 0.9401], ["O", 0.3569, 0.8356, 0.6721], ["Sc", 0.3484, 0.8458, 0.9413], ["Sc", 0.8076, 0.5869, 0.8835], ["O", 0.7867, 0.6759, 0.7276], ["O", 0.0004, 0.3294, 0.9153], ["Sc", 0.5053, 0.3396, 0.6461], ["Tm", 0.6176, 0.5293, 0.8091], ["Sc", 0.2285, 0.2868, 0.8137], ["Tm", 0.7768, 0.8095, 0.9366], ["Tm", 0.476, 0.2397, 0.7562], ["Tm", 0.0027, 0.671, 0.9391], ["Sc", 0.9635, 0.8899, 0.8136], ["Sc", 0.3462, 0.5075, 0.6443], ["Sc", 0.9099, 0.154, 0.8264], ["O", 0.8196, 0.4758, 0.9168], ["Sc", 0.6634, 0.205, 0.6918], ["O", 0.4809, 0.1706, 0.6731], ["Sc", 0.338, 0.0058, 0.6487], ["O", 0.3506, 0.1656, 0.6209], ["O", 0.6505, 0.8346, 0.9655], ["O", 0.5162, 0.6078, 0.7791], ["O", 0.0331, 0.2108, 0.6819], ["O", 0.3337, 0.2907, 0.7316], ["O", 0.3246, 0.1638, 0.9652], ["O", 0.3308, 0.9521, 0.9063], ["O", 0.3332, 0.6725, 0.9648], ["O", 0.9982, 0.4918, 0.9642], ["O", 0.8405, 0.8465, 0.6808], ["Sc", 0.8743, 0.0288, 0.7056], ["O", 0.8286, 0.1604, 0.621], ["O", 0.1766, 0.8321, 0.9649], ["O", 0.49, 0.9917, 0.6211], ["O", 0.3339, 0.6689, 0.6202], ["O", 0.5216, 0.6557, 0.7228], ["O", 0.6749, 0.3328, 0.9642], ["O", 0.1675, 0.8446, 0.6209], ["O", 0.873, 0.9879, 0.9093], ["O", 0.1817, 0.6736, 0.917], ["O", 0.0817, 0.3796, 0.8212], ["O", 0.7488, 0.9558, 0.7433], ["Tm", 0.3423, 0.3375, 0.8781], ["O", 0.5039, 0.6825, 0.6691], ["Sc", 0.6579, 0.6489, 0.6911], ["Sc", 0.8786, 0.5771, 0.7583], ["O", 0.5058, 0.5009, 0.9641], ["O", 0.6691, 0.4834, 0.6731], ["O", 0.8242, 0.6615, 0.9641], ["O", 0.3634, 0.3679, 0.6692], ["O", 0.6749, 0.3516, 0.6211], ["Sc", 0.6196, 0.4569, 0.9371], ["Sc", 0.3633, 0.6795, 0.699], ["Sc", 0.0022, 0.8067, 0.7085], ["O", 0.9905, 0.6832, 0.6703], ["O", 0.6755, 0.8325, 0.6194], ["O", 0.1844, 0.1458, 0.9069], ["O", 0.7078, 0.0478, 0.6848], ["O", 0.8613, 0.2643, 0.8547], ["O", 0.4841, 0.3116, 0.9083], ["Sc", 0.3418, 0.1255, 0.9259], ["O", 0.4925, 0.4898, 0.6193], ["Tm", 0.5832, 0.8984, 0.6496], ["O", 0.2057, 0.3654, 0.7751], ["Tm", 0.0218, 0.1516, 0.9374], ["Tm", 0.2111, 0.502, 0.934], ["Tm", 0.1677, 0.786, 0.8769], ["O", 0.8615, 0.9485, 0.8406], ["O", 0.2699, 0.4729, 0.8918], ["O", 0.0569, 0.0161, 0.7236], ["O", 0.0031, 0.0062, 0.62]]}, "definitions": "The barrier for holes is the channel's valence edge less the insulator's, and that for electrons is the insulator's conduction edge less the channel's. By our own rule, the glass's valence edge passes over one filled level for every 20 anions, which in oxides usually puts it 0.2 to 0.7 eV under the highest, and with nitrogen can put it further. Its conduction edge passes over up to as many empty levels that are spread over fewer than ten atoms.", "run_times": ["r²SCAN and HSE06 on the channel's crystal in our DFT code (8 atoms): 8 s on 16 vCPUs (Intel Xeon).", "melt, quench and vibrations of the glass with PET-MAD, 6 runs (100 atoms): 911 to 2,059 s each on 4 vCPUs (AMD EPYC, Intel Xeon).", "r²SCAN relaxation of the glass in our DFT code, 6 runs (100 atoms): 179 to 598 s each on 16 vCPUs (Intel Xeon).", "levels of the glass in our DFT code, once with HSE06 and twice with dielectric-dependent PBE0, 6 runs (100 atoms): 353 to 1,110 s each on 16 vCPUs (Intel Xeon).", "melt and quench of the insulator on the channel with PET-MAD, 10 runs (280 atoms): 1,234 to 3,355 s each on 16 vCPUs (AMD EPYC).", "r²SCAN relaxation of the stack in our DFT code, 10 runs (376 atoms): 330 to 681 s each on 16 vCPUs (Intel Xeon)."]}